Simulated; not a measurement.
{"formula": "LiGeBr3", "space_group": "R3c", "property": "spin–orbit splittings at the band edges", "method": {"name": "r²SCAN with spin–orbit coupling", "program": "dft", "known_error": "In our tests on 11 semiconductors with no atom heavier than tellurium, r²SCAN's split-off energies were typically 5% under the measured ones (in Carrier and Wei, arXiv:cond-mat/0403409), while its gaps are usually too narrow, and its spin splittings have had only one test against measurement (Sakano et al., arXiv:1205.3005)."}, "notes": ["The bands, and so the gap, were made self-consistent with spin–orbit coupling, with no atom moved.", "Coordinates of k are in the reciprocal axes of the conventional cell.", "The remaining notes are on the crystal's structure and ground state.", "The gap of a halide in r²SCAN+rVV10 is typically 25 to 35% too narrow, by our tests."], "caution": "The crystal's structure or ground state is in some doubt; see the notes after the results.", "values": {"r²SCAN_gap_without_the_coupling_eV": 3.02, "r²SCAN_gap_with_the_coupling_eV": 2.97, "valence_top_at": "near k = (0.01, 0.01, 0)", "conduction_bottom_at": "near k = (0.01, 0.01, 0)", "valence_spin_splitting_meV": 13, "valence_spin_splitting_coefficient_α_eV_Å": 0.27, "conduction_spin_splitting_meV": 24, "conduction_spin_splitting_coefficient_α_eV_Å": 0.26}, "structure": {"cell": {"a": 6.995, "c": 19.522}, "sites": [["Li", "6a", 0, 0, 0], ["Ge", "6a", 0, 0, 0.1722], ["Br", "18b", 0.0131, 0.3882, 0.2633]], "relaxed_in": "r²SCAN+rVV10", "starting_structure": "a calculated one, made by putting other elements into a structure from the Materials Project or the Crystallography Open Database and relaxing it with the learned potential PET-OMat"}, "ground_state": {"method": "r²SCAN+rVV10", "program": "dft", "energy_above_hull_meV_per_atom": 17, "magnetic_order": "none"}, "notes_on_the_results": {"notes": ["Without the coupling, neither edge is a threefold level that lies clear of the other bands, so no split-off energy is given.", "Spins at the valence edge: the band's two branches lie 13 meV apart. The edge lies 0.025 Å⁻¹ from Γ, where time reversal makes them meet, and 3.2 meV higher than the band there. Near Γ they part by 2αk, with a linear coefficient α of 0.27 eV Å across [0 0 1] and next to nothing along it. The spins circle round the point at right angles to k, in Rashba's pattern. Their component along any one axis makes up at most 50% of their squared length, with each direction of k weighted by its splitting squared. Rashba's pattern makes up 100% of the spins' squared length, with the same weights.", "Spins at the conduction edge: the band's two branches lie 24 meV apart. The edge lies 0.050 Å⁻¹ from Γ, where time reversal makes them meet, and 5.4 meV lower than the band there. Near Γ they part by 2αk, with a linear coefficient α of 0.26 eV Å across [0 0 1] and next to nothing along it. The two branches carry next to no spin. What they have is about 1% of a full spin, and its share on one axis, 50%, doesn't count.", "The remaining notes are on the crystal's structure and ground state.", "Another structure of this formula, one built by analogy with a form of RbGeBr₃, in space group Pna2_1, lies 8 meV per atom below the crystal."]}, "run_times": {"this_property": ["r²SCAN single point, 2 runs (10 atoms): 10 s (50 k-points) and 16 s (162 k-points) on 4 vCPUs (Intel Xeon).", "r²SCAN single point with band energies, 3 runs (10 atoms, 50 k-points): from 8 s (bands at 11 k-points) to 17 s (bands at 14 k-points) on 4 vCPUs (Intel Xeon), summing to 40 s.", "r²SCAN+SOC single point with band energies (10 atoms, 50 k-points, with a search for the band edges over many further k-points): 24 s on 16 vCPUs (Intel Xeon).", "Together these used 11 vCPU-minutes."]}}